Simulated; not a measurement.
{"formula": "Y6SbP2Te3", "space_group": "C2/m", "property": "electric field gradients and quadrupole couplings", "method": {"name": "r²SCAN+rVV10", "program": "dft", "known_error": "In our tests on 74 crystals, 83 quadrupole couplings of various elements lay typically 10% from the measured ones, and within 25% four times in five, though small ones can be far off."}, "notes": ["The gradients are for atoms at rest. Vzz is the tensor's principal value of largest size. A coupling is the size of eQVzz/h, for the isotope's tabulated quadrupole moment Q (Stone, IAEA, INDC(NDS)-0833, 2021). A site's number counts its element's sites in the structure's order.", "Spin–orbit coupling is left out, which can move the gradients at and beside Sb and Te. In our tests it moved some heavy elements' by next to nothing, and Bi's in Bi₂Se₃ by over half."], "caution": "Some of these results are doubtful; see the notes after them.", "structure": {"cell": {"a": 18.611, "b": 4.186, "c": 8.576, "beta": 104.58}, "sites": [["Y", "4i", 0.1693, 0, 0.1194], ["Y", "4i", 0.1769, 0, 0.564], ["Y", "4i", 0.4846, 0, 0.7461], ["Sb", "2a", 0, 0, 0], ["P", "4i", 0.331, 0, 0.6622], ["Te", "2c", 0, 0, 0.5], ["Te", "4i", 0.338, 0, 0.1662]], "relaxed_in": "r²SCAN+rVV10", "starting_structure": "a calculated one from the Alexandria database"}, "values": {"sites": {"Y1": {"Vzz_1e21_V_per_m2": -0.49, "asymmetry": 0.59}, "Y2": {"Vzz_1e21_V_per_m2": 0.7, "asymmetry": 0.93}, "Y3": {"Vzz_1e21_V_per_m2": -0.69, "asymmetry": 0.79}, "Sb": {"Vzz_1e21_V_per_m2": 2.67, "asymmetry": 0.8, "Vzz_axis": "along a", "isotope": "121Sb", "quadrupole_coupling_size_MHz": 35.0, "highest_NQR_line_MHz": 9.57}, "P": {"Vzz_1e21_V_per_m2": -0.64, "asymmetry": 0.25}, "Te1": {"Vzz_1e21_V_per_m2": 5.18, "asymmetry": 0.27}, "Te2": {"Vzz_1e21_V_per_m2": 3.66, "asymmetry": 0.12}}}, "ground_state": {"method": "r²SCAN+rVV10", "program": "dft", "energy_above_hull_meV_per_atom": 19, "magnetic_order": "none"}, "notes_on_the_results": {"notes": ["By Löwdin's projections, Sb's p orbital along the axis of Vzz holds 1.34 electrons, and the two across it 1.33 each on average. These counts move charge from anions to cations, so they compare only between sites with like neighbours, and to about 0.03 electron. In our tests an imbalance of under 0.2 electron followed the gradient poorly.", "At Y1, Y2, Y3, P, Te1 and Te2, a coarser mesh of k-points may change the gradient by up to a quarter, or by 0.04 × 10²¹ V/m² where it is small.", "Where the asymmetry is near 1, Vzz's sign and axis say little."]}, "run_times": {"this_property": ["r²SCAN+rVV10 single point with electric field gradients, 2 runs (12 atoms): 16 s (288 k-points) and 24 s (600 k-points) on 16 vCPUs (AMD EPYC).", "r²SCAN+rVV10 single point (12 atoms, 288 k-points): 24 s on 16 vCPUs (AMD EPYC).", "Together these used 17 vCPU-minutes."]}}